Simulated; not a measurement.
{"formula": "RuPdGa2", "space_group": "Fm-3m", "property": "relaxed structure and formation energy", "method": {"name": "r²SCAN", "program": "dft", "known_error": "On alloys and other crystals with few anions or none in our tests, it missed measured formation enthalpies by 0.05 eV per atom and volumes by 1.5% on average. Its competing phases and elements may have used any of our builds. Put on one zero, their energies agreed within 0.13 meV per atom in nine of ten, but about one magnetic run in fifty ended in another state."}, "notes": ["A learned potential took the relaxation's first steps, and DFT finished it. No distortion of lower symmetry was looked for, except any that an order of spins or orbitals brings, so the crystal may be unstable against one.", "The hull is built from a list of measured and predicted phases of these elements, in the same method. Most of those were relaxed by a learned potential and then loosely by DFT, which in a few left the potential's cell as it was.", "In our tests the cohesive energies of 22 transition metals missed by 0.4 eV per atom on average, and a compound carries its elements' errors in proportion.", "The states at the Fermi level are averaged over about 0.1 eV.", "The formation energy is relative to hcp Ru, fcc Pd (ferromagnetic in r²SCAN, unlike the real metal; the moments lower that metal by about 10 meV per Pd atom) and α-Ga."], "structure": {"cell": {"a": 6.055}, "sites": [["Ru", "4a", 0, 0, 0], ["Pd", "4b", 0.5, 0.5, 0.5], ["Ga", "8c", 0.25, 0.25, 0.25]], "relaxed_in": "r²SCAN", "before_relaxation": {"source": "a calculated one from the Alexandria database", "space_group": "Fm-3m", "cell": {"a": 6.168}, "sites": [["Ru", "4a", 0, 0, 0], ["Pd", "4b", 0.5, 0.5, 0.5], ["Ga", "8c", 0.25, 0.25, 0.25]]}}, "values": {"formation_energy_eV_per_atom": -0.452, "energy_above_hull_meV_per_atom": 82, "cohesive_energy_eV_per_atom": 4.47, "band_gap_eV": 0.0, "states_at_fermi_level_per_eV_per_atom": 0.41, "unenhanced_sommerfeld_coefficient_mJ_per_K2_per_mol_of_atoms": 0.96, "density_g_per_cm3": 10.38, "volume_Å3_per_atom": 13.87, "magnetic_order": "none", "dimensions_of_bonding": 3, "is_polar": false, "nearest_neighbours_Å": {"Pd–Ga": 2.62, "Ru–Ga": 2.62}, "neighbours": {"Ru": "8 Ga at 2.62 Å and 6 Pd at 3.03 Å", "Pd": "8 Ga at 2.62 Å and 6 Ru at 3.03 Å", "Ga": "4 Pd at 2.62 Å, 4 Ru at 2.62 Å and 6 Ga at 3.03 Å"}, "lowest_mixture_of_other_formulas": [{"formula": "Ru2PdGa3", "space_group": "Cmmm", "share_of_atoms": 0.75, "formation_energy_eV_per_atom": -0.494, "structure_is_by_analogy": true}, {"formula": "PdGa", "space_group": "P2_13", "share_of_atoms": 0.25, "formation_energy_eV_per_atom": -0.656, "structure_is_from": "the Materials Project"}], "energy_above_that_mixture_meV_per_atom": 82}, "notes_on_the_results": {"notes": ["Another structure of this formula, one from Alexandria in space group P4/mmm, lies 62 meV per atom below the crystal. That structure has a formation energy of −0.513 eV per atom and 13.9 Å³ per atom, and is listed with 4 atoms in its primitive cell. On its own mesh of k-points, that structure's gap is zero in r²SCAN.", "The relaxed crystal is itself among the listed phases, one built by analogy with a form of RuPdAl₂.", "No lower state came from starting with parallel or opposed spins."]}, "run_times": {"relaxation_and_ground_state": ["The learned potential PET-MAD, first guess at the structure, which DFT may not use (4 atoms): 12 s on 4 vCPUs (AMD EPYC).", "r²SCAN single point, 7 runs: from 6 s (4 atoms, 8×8×8 k-mesh, light settings) to 21 s (8 atoms, 256 k-points, spin-polarised, light settings) on 4 vCPUs (Intel Xeon), summing to 76 s.", "r²SCAN relaxation, 2 runs (4 atoms, 4 steps): 9 s (9×9×9 k-mesh) and 19 s (16×16×16 k-mesh) on 4 vCPUs (Intel Xeon).", "r²SCAN single point with band energies (4 atoms, 9×9×9 k-mesh, bands at 132 k-points): 11 s on 4 vCPUs (Intel Xeon).", "Together these used 8.5 vCPU-minutes."]}}